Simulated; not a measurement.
{"formula": "K2Mn2Br7", "space_group": "P-1", "property": "effective masses", "method": {"name": "r²SCAN+U+rVV10 without spin–orbit coupling or phonons, as the bare bands' conductivity masses, averaged over each edge's carriers at 300 K", "program": "The DFT code and BoltzTraP2 26.3.1", "known_error": "Our tests don't cover masses that fail their checks, or that are from a gap under 0.1 eV."}, "notes": ["These masses can depend strongly on the U, and with the same U two codes differed by a quarter in one of our tests. Real carriers in such a crystal may hop as small polarons, which are left out.", "The remaining notes are on the crystal's structure and ground state.", "In our tests on five chlorides and bromides, the gap in r²SCAN with a U was up to 1.5 eV too narrow.", "r²SCAN+U+rVV10 can choose the wrong magnetic order, or give one to a crystal that really has none."], "caution": "Some of these results are doubtful; see the notes after them.", "structure": {"cell": {"a": 5.982, "b": 7.646, "c": 8.366, "alpha": 69.51, "beta": 89.58, "gamma": 88.51}, "sites": [["K", "2i", 0.2161, 0.531, 0.2415], ["Mn", "2i", 0.157, 0.997, 0.7017], ["Br", "1a", 0, 0, 0], ["Br", "2i", 0.2514, 0.0104, 0.3911], ["Br", "2i", 0.2769, 0.6663, 0.8375], ["Br", "2i", 0.2781, 0.3198, 0.6454]], "relaxed_in": "r²SCAN+U+rVV10 (U = 1.7 eV on Mn)", "starting_structure": "a calculated one from the Alexandria database"}, "values": {"electron_mass_mₑ": null, "hole_mass_mₑ": null}, "ground_state": {"method": "r²SCAN+U+rVV10", "program": "dft", "energy_above_hull_meV_per_atom": 92, "magnetic_order": "ferromagnetic", "kind_of_order_is_decided_in_this_method": false}, "notes_on_the_results": {"notes": ["Carrier masses, by BoltzTraP2 on the DFT code's bands in r²SCAN+U+rVV10 without spin–orbit coupling, whose gap is 0.08 eV. They are averaged over the carriers in all of a band edge's valleys at 300 K, with one relaxation time. Below, k is in the reciprocal axes of the conventional cell. The figures in these notes are only a guide, and aren't given as values.", "Electrons, whose edge lies at the zone-boundary point k = (0.5, 0, 0): 0.63 mₑ at 7° from [11−1], 0.90 at 14° from [1−1−1] and 1.39 at 22° from [101], with a harmonic mean of 0.88. Their density-of-states mass, that of one band with both spins which would hold as many carriers as all their valleys do, is 0.58 mₑ. At the edge's own wavevector, the next band of its spin lies 5.41 eV higher. Among the states within 0.1 eV of the edge, that vertical distance falls to about 4.98 eV. The other spin's edge lies about 3.31 eV higher.", "Holes, whose edge lies at a point near k = (−0.19, 0.26, 0.31): 0.68 mₑ at 15° from c, 1.77 at 23° from [1−11] and 5.28 at 11° from [110], with a harmonic mean of 1.34. Their density-of-states mass, that of one band with both spins which would hold as many carriers as all their valleys do, is 1.64 mₑ. At the edge's own wavevector, the next band of its spin lies 0.30 eV lower. Among the states within 0.1 eV of the edge, that vertical distance falls to about 0.12 eV. The other spin's edge lies about 0.31 eV lower.", "With a gap under 0.1 eV the masses are unsure, since a slight error in the levels could close it, or change a light mass greatly.", "The remaining notes are on the crystal's structure and ground state.", "The crystal's relaxation began in space group C2/m with 11 atoms in the primitive cell, and didn't keep that symmetry."]}, "run_times": {"this_property": ["r²SCAN+U+rVV10 single point with band energies, 6 runs (11 atoms, 120 k-points, spin-polarised): from 21 s (bands at 1 k-point) to 74 s (bands at 265 k-points) on 16 vCPUs (Intel Xeon), summing to 4.8 min.", "BoltzTraP2, band interpolation and Boltzmann transport (11 atoms, 6 bands, 578 irreducible k-points): 6 s on 4 vCPUs (AMD EPYC).", "Together these used 77 vCPU-minutes."]}}